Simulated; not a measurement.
{"formula": "CeAl2PuO6", "space_group": "C2", "property": "effective masses", "method": {"name": "r²SCAN+U without spin–orbit coupling or phonons, as the bare bands' conductivity masses, averaged over each edge's carriers at 300 K", "program": "The DFT code and BoltzTraP2 26.3.1"}, "notes": ["A carrier's mass is the harmonic mean over directions.", "The distance to the next band is the least at one k-point, among the states within 0.1 eV of the edge.", "A density-of-states mass is that of one band with both spins which would hold as many carriers.", "The moments are held in their order, which a real crystal may have lost at 300 K. Another order, even of nearly the same energy, can halve or double a heavy mass.", "These masses can depend strongly on the U, and with the same U two codes differed by a quarter in one of our tests. Real carriers in such a crystal may hop as small polarons, which are left out.", "In reality an actinide's 5f bands are much changed by spin–orbit coupling and by correlation, which are left out, so the figures for any edge that is made of them are only a rough guide.", "Coordinates of k are in the reciprocal axes of the conventional cell.", "The remaining notes are on the crystal's structure and ground state.", "A partly filled 5f shell has several states in r²SCAN, and a calculation can end in one that is up to 0.1 eV per atom above the lowest, with another gap and another ranking of the magnetic orders. An order of the 5f electrons can distort a crystal far more here than it really does: in our tests it strained a cubic one by 3.5%.", "An order of f orbitals can distort a crystal far more here than it really does.", "r²SCAN puts the filled 5f levels of plutonium too high and the empty ones too low, so the real gap may be much wider than r²SCAN's, as it was by 1.5 to 2 eV in our tests of three dioxides.", "With spin–orbit coupling a gap in r²SCAN+U is usually too narrow, so it needn't be nearer the real one than the gap without.", "r²SCAN+U can choose the wrong magnetic order, or give one to a crystal that really has none."], "caution": "Some of these results are doubtful; see the notes after them.", "structure": {"cell": {"a": 9.262, "b": 5.297, "c": 5.282, "beta": 124.67}, "sites": [["Ce", "2a", 0, 0, 0], ["Al", "4c", 0.2499, 0.4995, 0.25], ["Pu", "2b", 0, 0.4999, 0.5], ["O", "2a", 0, 0.5018, 0], ["O", "2b", 0, 0.9971, 0.5], ["O", "4c", 0.2471, 0.286, 0.5341], ["O", "4c", 0.2494, 0.7123, 0.9619]], "relaxed_in": "r²SCAN+U (U = 1 eV on Ce)", "starting_structure": "a calculated one, made by putting other elements into a structure from the Materials Project or the Crystallography Open Database and relaxing it with the learned potential PET-OMat"}, "values": {"electron_mass_mₑ": 6.3, "electron_masses_by_direction_mₑ": {"along b": 5.3, "at 4° from c": 6.0, "at 4° from the normal to the bc plane": 8.2}, "electron_density_of_states_mass_mₑ": 6.1, "effective_density_of_conduction_states_at_300_K_per_cm3": 3.8e+20, "conduction_bottom_at": "zone-boundary point k = (0.5, 0.5, −0.5)", "distance_to_the_next_conduction_band_of_its_spin_eV": 0.02, "distance_to_the_conduction_bottom_of_the_other_spin_eV": 1.28, "hole_mass_mₑ": 4.0, "hole_masses_by_direction_mₑ": {"at 3° from the normal to the bc plane": 2.1, "along b": 6.9, "at 3° from c": 7.2}, "hole_density_of_states_mass_mₑ": 2.8, "effective_density_of_valence_states_at_300_K_per_cm3": 1.2e+20, "valence_top_at": "Γ", "distance_to_the_next_valence_band_of_its_spin_eV": 0.24, "distance_to_the_valence_top_of_the_other_spin_eV": 2.77}, "ground_state": {"method": "r²SCAN+U", "program": "dft", "energy_above_hull_meV_per_atom": 3, "magnetic_order": "ferromagnetic", "kind_of_order_is_decided_in_this_method": false}, "notes_on_the_results": {"notes": ["HSE06 puts the conduction bottom at Γ, so the electrons' masses may differ from these.", "The gap of these bands, 0.54 eV, is well under HSE06's, 2.65, so their edges may be other states than the real ones, or have other shapes.", "The conduction band may be cerium's 4f, which r²SCAN misplaces.", "The remaining notes are on the crystal's structure and ground state.", "The crystal's structure is within 0.1 Å of space group I-42m.", "The crystal's relaxation began in space group Imm2 with 10 atoms in the primitive cell, and didn't keep that symmetry.", "The ground state's moments on plutonium are the spins alone, without the orbital moments that spin–orbit coupling brings. The real moments on plutonium, and their order, may be quite different, or they may vanish.", "The magnetic order is undecided, since an order that lay near or below parallel spins in rougher runs has no final run on this structure."], "on_the_method": {"known_error": "We have no test on magnets or on bands as narrow as its electrons' and holes', whose masses depend strongly on the functional and the U, and whose real carriers often hop as small polarons."}}, "run_times": {"this_property": ["r²SCAN+U single point with band energies, 5 runs (10 atoms, 7×7×7 k-mesh, spin-polarised): from 71 s (bands at 157 k-points) to 2.8 min (bands at 320 k-points) on 16 vCPUs (Intel Xeon), summing to 10 min.", "BoltzTraP2, band interpolation and Boltzmann transport (10 atoms, 4 bands, 689 irreducible k-points): 23 s on 4 vCPUs (AMD EPYC).", "Together these used 2.7 vCPU-hours."]}}